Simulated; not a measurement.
{"formula": "BaIr4In2Ge4", "space_group": "I-42m", "property": "elastic stiffness", "method": {"name": "r²SCAN, from the stresses under strains of about 1% with the atoms relaxed, at 0 K", "program": "dft", "known_error": "In our tests of r²SCAN on semiconductors and insulators without moments, the bulk modulus was typically 6% from the measured one (167 crystals), and the shear modulus 4%, mostly too high (57). The strained cells have tetrahedra with Blöchl's correction."}, "notes": ["The constants are the independent ones, in Voigt's notation, with x along a and y in the plane of a and b.", "The first three moduli are a polycrystal's, as Hill's means of Reuss's and Voigt's bounds, and they give the sound speeds and the Debye temperature. The hydrostatic bulk modulus is a single crystal's, in the limit of zero pressure. The minimum conductivity is Cahill's estimate of what vibrations alone would carry in the same solid fully disordered, at high temperature, and isn't the crystal's.", "An elastically stable crystal can still have unstable vibrations.", "The values leave out spin–orbit coupling.", "The remaining notes are on the crystal's structure and ground state.", "In an intermetallic compound, boride, carbide or silicide of a transition metal, the gap in r²SCAN can be too wide as well as too narrow."], "structure": {"cell": {"a": 7.023, "c": 8.747}, "sites": [["Ba", "2a", 0, 0, 0], ["Ir", "8i", 0.155, 0.155, 0.3953], ["In", "4c", 0, 0.5, 0], ["Ge", "8i", 0.1849, 0.1849, 0.6906]], "relaxed_in": "r²SCAN", "starting_structure": "a calculated one, made by putting other elements into a structure from the Materials Project or the Crystallography Open Database and relaxing it with the learned potential PET-OMat"}, "values": {"bulk_modulus_GPa": 141, "shear_modulus_GPa": 83.8, "young_modulus_GPa": 210, "poisson_ratio": 0.25, "elastically_stable": true, "elastic_constants_GPa": {"C11": 250, "C12": 63.2, "C13": 100, "C33": 245, "C44": 97.0, "C66": 70.8}, "density_g_per_cm3": 11.0, "hydrostatic_bulk_modulus_GPa": 141, "bulk_modulus_bounds_GPa": [141, 141], "shear_modulus_bounds_GPa": [82.7, 85.0], "universal_anisotropy_index": 0.14, "bulk_over_shear_modulus": 1.68, "young_moduli_along_x_y_z_GPa": [206, 206, 181], "linear_compressibilities_along_x_y_z_per_TPa": [2.56, 2.56, 1.99], "longitudinal_sound_speed_km_per_s": 4.8, "transverse_sound_speed_km_per_s": 2.76, "mean_sound_speed_km_per_s": 3.07, "debye_temperature_K": 339, "minimum_lattice_thermal_conductivity_W_per_m_K": 0.79}, "ground_state": {"method": "r²SCAN", "program": "dft", "energy_above_hull_meV_per_atom": 0, "magnetic_order": "none"}, "run_times": {"this_property": ["r²SCAN relaxation in a fixed cell for the elastic constants, 4 runs (11 atoms, 10×10×10 k-mesh): from 33 s (4 steps) to 61 s (5 steps) on 16 vCPUs (AMD EPYC), summing to 3.1 min."]}}